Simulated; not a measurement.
{"formula": "ScFe2", "space_group": "P6_3/mmc", "property": "magnetocrystalline anisotropy and orbital moments", "method": {"name": "r²SCAN with spin–orbit coupling, in the projected form, by second variation, summed by tetrahedra, without the spins' canting", "program": "dft", "known_error": "On 20 ferromagnetic metals in our tests, given their measured structures and orders, it had the measured easy direction for 16 and the anisotropy constant within a factor of two for 10, but another order can reverse its sign. r²SCAN has no unique form for spins that can tilt. On 60 random magnets with small cells, in the DFT code but with smearing, older PAW data and coarser k-meshes, the spin–orbit part in its multicollinear form, which we trust less, differed from the projected form's by a median of 21%, and had the other sign for 6."}, "notes": ["The anisotropy field is 2K/M, the magnetic hardness is √(K/μ₀M²), and the bound on the energy product is for a coercivity as large as that field.", "The anisotropy is for 0 K, and includes the dipolar energy. We haven't tested the orbital moments against measurements.", "An element's sites are numbered as they come in the structure.", "The remaining notes are on the crystal's structure and ground state.", "r²SCAN puts the magnetic metals Cr, Fe and Co too low in energy beside many of their compounds, so one that has been made can seem unstable, most of all where that element is among its competing phases.", "r²SCAN can give a metal moments that are too large, or that the real one lacks, and can choose the wrong order."], "structure": {"cell": {"a": 4.981, "c": 16.254}, "sites": [["Sc", "4e", 0, 0, 0.0935], ["Sc", "4f", "1/3", "2/3", 0.1563], ["Fe", "4f", "1/3", "2/3", 0.6243], ["Fe", "6g", 0.5, 0, 0], ["Fe", "6h", 0.8335, 0.667, 0.25]], "relaxed_in": "r²SCAN", "starting_structure": "a calculated one from the Materials Project"}, "values": {"anisotropy_constant_MJ_per_m3": 0.18, "anisotropy_energy_meV_per_magnetic_atom": 0.025, "easy_axis": "c", "direction_is_clear_of_the_k_point_error": true, "anisotropy_field_T": 0.51, "magnetic_hardness_parameter": 0.53, "bound_on_the_energy_product_kJ_per_m3": 160, "spin_magnetisation_T": 0.9, "orbital_moments_μB": {"spins along c": {"Sc1": -0.003, "Sc2": -0.002, "Fe1": 0.035, "Fe2": 0.043, "Fe3": 0.043}, "spins along a": {"Sc1": -0.003, "Sc2": -0.002, "Fe1": 0.043, "Fe2": 0.04, "Fe3": 0.04}}}, "ground_state": {"method": "r²SCAN", "program": "dft", "energy_above_hull_meV_per_atom": 8, "magnetic_order": "ferrimagnetic"}, "notes_on_the_results": {"notes": ["Spin–orbit coupling is added to the collinear state by second variation. In r²SCAN the spin moments within atomic spheres are Sc1 −0.74, Sc2 −0.74, Fe1 2.45, Fe2 2.45, Fe3 2.48 μB. The magnetic atoms are taken to be those of Fe1, Fe2 and Fe3.", "The easy axis is c. Spins at right angles to it, along a, cost 0.0248 meV per magnetic atom more, so K = 0.182 MJ/m³, to within about 0.011 from the k-points and how they are summed.", "In meV per magnetic atom, the energy along a less that along c is made of +0.0211 from spin–orbit coupling in second variation with smearing, +0.0029 from removing the smearing and +0.0007 from the dipolar fields between the atoms (without a sample's shape). Half the change in each element's spin–orbit energy is Sc +0.0019, Fe +0.0185. That splits what two elements cause together equally between them, and would add up to the first part if second order were exact.", "Orbital moments are means over a site's atoms, projected on orthogonalised (Löwdin) atomic orbitals, in second variation, and positive where parallel to the atom's spin.", "The dipolar part is summed over the spin density of the run without spin–orbit coupling. It leaves out each atom's field on itself, taking an atom to be all the points that lie nearest to it. With touching spheres as the atoms, it would be +0.0008 meV per magnetic atom, in place of +0.0007.", "In its projected form, r²SCAN sees the spin density only along the direction that is being tested, so a tilt of the spins away from that direction has no exchange field. Symmetry lets the spins cant when they lie along some of these directions. The projected form leaves out the energy of that canting, which can exceed the whole anisotropy, and reverse its sign.", "The finest k-mesh has 1,536 points. The directions' energies are summed on it by tetrahedra, which have no smearing but converge more slowly with the k-mesh. The density, the spin and orbital moments and the elements' shares have a Gaussian smearing of 0.1 eV. The PAW data and the cutoff, of 561 eV, are the defaults of the DFT code.", "The remaining notes are on the crystal's structure and ground state.", "The crystal lies 8 meV per atom above another structure of this formula, a measured one (COD 1523284) in space group Fd-3m."]}, "run_times": {"this_property": ["r²SCAN single point (24 atoms, 192 k-points, spin-polarised): 38 s on 8 vCPUs (Intel Xeon).", "NumPy and SciPy, dipolar sum over the spin density: 14 s on 8 vCPUs (Intel Xeon).", "r²SCAN single point with force-theorem magnetic anisotropy, continued from the converged state (24 atoms, 192 k-points, 1,536-point k-mesh for the non-self-consistent bands, spin-polarised): 6.2 min on 8 vCPUs (Intel Xeon).", "Together these used 57 vCPU-minutes."]}}